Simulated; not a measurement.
{"formula": "Pt2AgSi4", "space_group": "R-3m", "property": "optical response and colour of a metal", "method": {"name": "r²SCAN", "program": "dft", "known_error": "In our tests on 21 metals, its reflectance near 633 nm missed the measured one by 4 percentage points in the median, but by 19 to 28 in copper, TiN and AuAl₂, and in an earlier test by 38 in VN."}, "notes": ["The spectrum is that of independent particles, without local fields or spin–orbit coupling. The free electrons' damping isn't calculated, but taken as 0.1 eV. The transitions between bands are smeared by 0.1 eV, and their lifetimes, which would smooth peaks and dips, are left out.", "A reflectance is a flat surface's at normal incidence, and the colour is that of its mirror reflection in daylight. They and ε are means over polarisations. The film is free-standing and has that mean ε, and the sunlight is AM1.5G. The sphere is far smaller than the wavelength, and a value for a range is a mean over photon energy.", "The lowest plasmon is taken as the first energy at which ε₁ rises through zero with an ε₂ under 2, or under 5 if that zero is sharp. The strongest peak of energy loss can lie far higher. Over 8 eV ε₁ often grazes zero, so the plasmon can be many eV wide, and another zero could have counted. Its energy hasn't been tested against measurement."], "values": {"unscreened_plasma_energy_of_free_electrons_eV": 5.33, "least_unscreened_plasma_energy_over_polarisations_eV": 3.09, "polarisation_of_plasmon_and_onset": "across c", "lowest_plasmon_eV": 18.17, "interband_onset_eV": null, "reflectance_percent": {"450 nm": 41, "550 nm": 50, "633 nm": 55, "650 nm": 57}, "permittivity_at_633_nm": {"ε1": -3.9, "ε2": 14}, "interband_ε2": {"0.5 eV": 33, "0.75 eV": 27, "1 eV": 20, "1.25 eV": 22, "1.5 eV": 20, "2 eV": 13, "3 eV": 8.2, "5 eV": 9.2}, "plasmonic_quality_−ε1/ε2_at_633_nm": 0.28, "colour_CIELAB": {"L*": 76, "a*": 0, "b*": 9, "C*": 9}, "sunlight_absorbed_by_an_opaque_piece_percent": 42, "daylight_through_a_10_nm_film_percent": 35, "width_of_hyperbolic_range_eV": 0.0, "absorption_of_a_small_sphere_in_water_um2_per_um3": {"400 to 700 nm": 21, "700 to 1350 nm": 5.5}, "mean_interband_ε2_from_800_to_2500_nm": 24}, "structure": {"cell": {"a": 3.975, "c": 25.892}, "sites": [["Pt", "6c", 0, 0, 0.1041], ["Ag", "3a", 0, 0, 0], ["Si", "6c", 0, 0, 0.1983], ["Si", "6c", 0, 0, 0.3982]], "relaxed_in": "r²SCAN", "starting_structure": "a calculated one from the Alexandria database"}, "ground_state": {"method": "r²SCAN", "program": "dft", "energy_above_hull_meV_per_atom": 98, "magnetic_order": "none"}, "notes_on_the_results": {"notes": ["The free electrons' plasma energy is 5.33 eV (6.2 across c and 3.1 along c). The plasmon is given for light polarised across c, where the crystal conducts best. That polarisation's ε₁ first rises through zero at 3.22 eV, but with an ε₂ of 7.1 that is too damped to count as a plasmon. The lowest zero that is sharp, or has little loss, is the plasmon at 18.17 eV.", "Up to 8 eV, the mean ε₂ of the transitions between bands has a local peak of 11 at 4.3 eV. For light polarised across c, the ε₂ of the transitions between bands is already over 1 at 0.3 eV, the lowest energy that is looked at, so no onset is given. A clear window, in which it stays under 1 just above the plasmon, is looked for only where the plasmon lies under 5 eV.", "At 633 nm, by axis, ε is −7.0 + 14i across c and 2.2 + 14i along c. Depending on the polarisation, it reflects 60% across c and 45% along c, a contrast of 15 points.", "The absorption of a small sphere of it in water has no strong, clear peak between 0.5 and 5 eV, but rises to 53 μm² per μm³ by 5 eV. The sphere's plasmon needs ε₁ near −3.5 and a small ε₂.", "From 0.56 eV to 3.21 eV, ε₁ is negative for one polarisation and positive for another, and that is the widest of several such stretches. But to count as hyperbolic it has to be larger in size than ε₂ in both, and no such range is 0.05 eV wide. Within that stretch it comes nearest at 1.08 eV, where ε is −21 + 22i across c and 14 + 22i along c."]}, "run_times": {"this_property": ["r²SCAN single point with independent-particle optics (7 atoms, 578 k-points, 289-point k-mesh for the optics, 83 bands, k·p interpolation between the k-points): 66 s on 4 vCPUs (Intel Xeon)."]}}